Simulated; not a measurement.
{"formula": "La4MnOS6", "space_group": "P6_3mc", "property": "electric field gradients and quadrupole couplings", "method": {"name": "r²SCAN", "program": "dft", "known_error": "In our tests on 74 crystals, none a known magnet or with a U, 83 quadrupole couplings lay typically 10% from the measured ones, but small ones can be far off, and in four salts with nearly degenerate d orbitals Fe's Mössbauer splittings were mostly 1.6 to 3 times too large."}, "notes": ["The gradients are for atoms at rest. Vzz is the tensor's principal value of largest size. A coupling is the size of eQVzz/h, for the isotope's tabulated quadrupole moment Q (Stone, IAEA, INDC(NDS)-0833, 2021). A site's number counts its element's sites in the structure's order.", "The gradients are those of the magnetic state, whose order, uneven filling of the orbitals or slight distortion can give a site a gradient or an asymmetry that the structure's symmetry forbids. Where it makes a site's atoms differ, the largest is given. An NQR line leaves out the hyperfine field of that order, which would split it.", "The remaining notes are on the crystal's structure and ground state.", "r²SCAN can choose the wrong magnetic order, or give one to a crystal that really has none."], "caution": "Some of these results are doubtful; see the notes after them.", "values": {"sites": {"La1": {"Vzz_1e21_V_per_m2": -21.5, "asymmetry": 0.0, "isotope": "139La", "quadrupole_coupling_size_MHz": 107, "highest_NQR_line_MHz": 22.9}, "La2": {"Vzz_1e21_V_per_m2": -13.1, "asymmetry": 0.33, "isotope": "139La", "quadrupole_coupling_size_MHz": 65.1, "highest_NQR_line_MHz": 13.8}, "Mn": {"Vzz_1e21_V_per_m2": 0.79, "asymmetry": 0.0, "Vzz_axis": "along c", "isotope": "55Mn", "quadrupole_coupling_size_MHz": 6.28, "highest_NQR_line_MHz": 1.88}, "O": {"Vzz_1e21_V_per_m2": 0.88, "asymmetry": 0.0, "isotope": "17O", "quadrupole_coupling_size_MHz": 0.542, "highest_NQR_line_MHz": 0.163}, "S1": {"Vzz_1e21_V_per_m2": -4.02, "asymmetry": 0.28, "isotope": "33S", "quadrupole_coupling_size_MHz": 6.75, "highest_NQR_line_MHz": 3.42}, "S2": {"Vzz_1e21_V_per_m2": 1.57, "asymmetry": 0.91, "isotope": "33S", "quadrupole_coupling_size_MHz": 2.63, "highest_NQR_line_MHz": 1.49}}}, "structure": {"cell": {"a": 9.518, "c": 6.855}, "sites": [["La", "2b", "1/3", "2/3", 0], ["La", "6c", 0.1976, 0.8024, 0.4673], ["Mn", "2a", 0, 0, 0.28], ["O", "2b", "1/3", "2/3", 0.3459], ["S", "6c", 0.1231, 0.8769, 0.0681], ["S", "6c", 0.4694, 0.5306, 0.7454]], "relaxed_in": "r²SCAN", "starting_structure": "a measured one from the Crystallography Open Database"}, "ground_state": {"method": "r²SCAN", "program": "dft", "energy_above_hull_meV_per_atom": 15, "magnetic_order": "antiferromagnetic"}, "notes_on_the_results": {"notes": ["By Löwdin's projections, Mn's d orbitals hold 5.36 electrons, and dxy + dx²−y² − (dxz + dyz)/2 − dz² is 0.00, with z along the axis of Vzz. These counts move charge from anions to cations, so they compare only between sites with like neighbours, and to about 0.03 electron. A positive imbalance makes Vzz more positive, but uneven p orbitals, which aren't counted, often outweigh it.", "Where the asymmetry is near 1, Vzz's sign and axis say little.", "The remaining notes are on the crystal's structure and ground state.", "Without a U, the gap in r²SCAN of a compound with moments on an open d shell can be several times too narrow."]}, "run_times": {"this_property": ["r²SCAN single point with electric field gradients (24 atoms, 96 k-points, spin-polarised): 57 s on 16 vCPUs (Intel Xeon).", "r²SCAN single point (24 atoms, 96 k-points, spin-polarised): 33 s on 16 vCPUs (AMD EPYC).", "Together these used 24 vCPU-minutes."]}}